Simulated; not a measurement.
{"property": "core-level binding energies and their shifts (XPS)", "surface": "hydroxylated bixbyite In₂O₃(111), with 3.4 bridging OH per nm²", "species": "SiMe3Cl (chlorotrimethylsilane), after a reaction on the surface. It is split into C3H9Si (bonded to the surface's O) and Cl (bonded to the surface's In). Within the adsorbate 1 Si–Cl bond opened. Within the slab 2 In–O and 1 O–H bonds opened and 1 O–H bond formed.", "structure_from": "r²SCAN+rVV10 in our DFT code relaxed it, after a search with a learned potential. That search was for the whole adsorbate and met this product on the way, so other products may lie lower, and the barrier to it wasn't calculated. In that functional it lies at -1.96 eV from the clean slab and the free adsorbate.", "series": ["Core levels of the products of the adsorption of trimethylsilyl compounds, Me3SiX, on hydroxylated bixbyite In₂O₃(111), with 3.4 bridging OH per nm², changing the group X", "Core levels of the products of the adsorption of the methylchlorosilanes on hydroxylated bixbyite In₂O₃(111), with 3.4 bridging OH per nm², changing the number of Cl", "Core levels of the products of the adsorption of SiMe3Cl on hydroxylated crystalline oxides, changing the oxide", "Core levels of the products of the adsorption of SiMe3Cl on bixbyite In₂O₃(111), changing how the surface is ended"], "slab": "The slab was cut from the bulk crystal, with 3 trilayers, of which the lowest is held. Water was split on it, at places that were sought with the learned potential PET-MAD and ranked in r²SCAN+rVV10. Its back has the same ending, which is held too. Here its cell has 21 H, 78 O, 48 In, Si, 3 C and Cl in all, on 1.78 nm², which makes 0.56 of the added species per nm².", "definition": "A binding energy is the energy that takes one electron out of that atom's core shell, with the other electrons relaxed and the nuclei held, as in the main line of an X-ray photoelectron spectrum (XPS). It counts from the clean face's vacuum level, with the substrate's own lines held where they are on the clean face, as spectra are aligned in practice. A measured spectrum counts from the sample's Fermi level, and so lies several eV lower, so it's the distances between the lines here, the substrate's included, that compare with one. A shift is this line less the other, so that a positive one is a higher binding energy. Its initial-state part is the change in the depth of the shell's Kohn–Sham level without a hole, and its final-state part is the rest, which is negative where the hole is better screened. Satellites, multiplets and vibrations are left out.", "method": "Plane-wave PAW DFT in VASP 6.6.1, in r²SCAN, HSE06 and PBEsol, all on that one structure, with a cutoff of 450 eV, real-space projectors, Gaussian smearing of 0.05 eV, the Γ point, and the Coulomb kernel cut off across the vacuum. The PAW files are H, O, In_d, Si_GW, C and Cl_GW. Each energy is the difference of two self-consistent total energies, with and without the hole (ΔSCF). The hole is spherical and has no spin, and the rest of the core is frozen. The runs have no spin. The electron leaves the slab. Our own classical correction turns the thin slab, with a hole in every cell, into a thick solid with one hole. It treats the hole as a charge in a layered dielectric (after Komsa and Pasquarello, Phys. Rev. Lett. 110, 095505, 2013), whose permittivity is the slab's own answer to a field in r²SCAN. With a hole the bands' fillings are held, with few or no empty bands, so VASP's warnings of too few bands and of their order are expected. The energy is minimised until a step gains under 3 meV, or for at most 16 steps (twice, if those still gain over 30), in PBEsol from the ground state's orbitals, and then in each other functional from the last one's. That aims at the state which grows out of the ground state, though where the hole pulls an empty level down, electrons can drift into it. Charges are Bader's, from critic2, and count the hole's own. They're only a rough guide to a shift, since a hole makes its atom's basin swell, and the border between two atoms of one element moves easily. So a species' gain of Bader electrons overstates what the hole draws from the slab, most of all where its atom is bonded to the surface. A bond here is a distance within about 0.4 Å of the sum of two covalent radii. For H that is 0.3 Å, so a line's fragment may be named without an H that bridges to the surface.", "scale": "The calculation gives only differences, so each functional is made to match one measured line of each element, which no shift depends on: Si 2p3/2 at 107.1 eV in SiH4 gas (our estimate from the 107.3 eV that Ozaki et al., 2016 give for Si 2p, which we take for the doublet's centre); Cl 2p3/2 at 207.39 eV in HCl gas (as given by Beach, 1985); C 1s at 290.84 eV in CH4 gas (as given by Wang and Chong, 2025); In 3d5/2 at 443.9 eV from the Fermi level in indium (as given by the X-Ray Data Booklet), with HSE06 made to match r²SCAN on InMe3 gas instead; O 1s at 539.9 eV in H2O gas (as given by Ozaki et al., 2016). ", "known_errors": "Our lab check was on OH, water and small molecules on oxides, half of them on TiO₂. r²SCAN missed 14 measured shifts between two lines of one element in one sample by 0.30 eV on average, or 11% of their mean size (HSE06 by 0.31 eV and PBEsol by 0.29 eV), and by 1.1 at most, and had the right sign in 14 of the 14 of 0.2 eV or more. It missed 4 distances between lines of unlike elements by 0.34 eV on average, or 0.16% (HSE06 by 0.26 eV and PBEsol by 0.53 eV), and by 0.5 at most. That met our own marks. It had no case like this one, with such a species on this sort of substrate, so these values' errors may be larger. The scale of In is set in a metallic crystal, and carries over to other materials less well. On such scales r²SCAN's binding energies of gases were off from measurements by -0.1 to +0.1 eV for Sn, -1.2 to -0.3 eV for Ti, -1.1 to -0.3 eV for Cr, +0.3 to +0.4 eV for Fe and +0.2 to +0.9 eV for Co (at most 0.3%), and no other element was tested. A distance between such a line and another element's has that error too, and shifts between like compounds should be surer. On the molecules by which we chose the PAW files, r²SCAN's shifts differed on average from those of all-electron PySCF, whose whole core relaxes, by 0.18 eV for Si (7%; 6 molecules; 0.11 eV in the final-state part alone), 0.09 eV for Cl (3%; 7 molecules; 0.03 eV in the final-state part alone), 0.05 eV for C (1%; 10 molecules; 0.03 eV in the final-state part alone), 0.04 eV for In (2%; 3 molecules; 0.08 eV in the final-state part alone) and 0.03 eV for O (2%; 8 molecules; 0.05 eV in the final-state part alone). In tests on a few insulators and semiconductors, a line moved by 0.03 eV on average and 0.16 at most with the holes twice as far apart, at the same coverage (21 holes, in PBEsol); by 0.03 eV on average and 0.10 at most with a thicker slab (9 holes, in PBEsol); by 0.01 eV on average and 0.08 at most with a finer k-mesh (15 holes, in PBEsol); by 0.03 eV on average and 0.13 at most with a cutoff of 600 eV and exact projectors (9 holes, in r²SCAN). Between our thin slabs of one compound, the distance of the substrate's own lines from each other varies by up to about 0.4 eV (0.7 in SrTiO₃). No shift of a surface species from a free molecule was checked against measurements, and such a one also has the error of the face's vacuum level. The lines are for this coverage, and include the field of the species in the other cells. In three PBEsol tests outside metals, a quarter of the coverage moved a line by 0.14 to 0.37 eV, or 14 to 27% of the species' change to the vacuum level. A line also depends on its structure: bonds 0.02 Å shorter moved one molecule's Hf 4f by 0.22 eV.", "substrate": {"about": "Its own lines are of a hole on one atom near the clean slab's middle, which is only 4 Å under its outermost atoms, moved by their initial-state shifts to the mean of that element's atoms there.", "binding_energy_eV": {"In 3d5/2": {"r²SCAN": 448.24, "HSE06": 448.26, "PBEsol": 448.19}, "O 1s": {"r²SCAN": 533.87, "HSE06": 533.83, "PBEsol": 534.06}}, "standard_deviation_of_those_atoms'_levels_in_r²SCAN_eV": {"In": 0.26, "O": 0.22}, "electronic_permittivity_in_the_slab's_middle_in_r²SCAN": 4.3, "change_of_the_vacuum_level_from_the_clean_face's_in_r²SCAN_eV": 0.5}, "lines": [{"line": "Si 2p3/2", "atom": "Si1", "which_is": "Si in C3H9Si, bonded to 3 C, and to O of the surface", "atoms_like_it_with_itself": 1, "bond_lengths_ang": {"C": [1.87, 1.87, 1.88], "surface O": [1.64]}, "height_over_the_clean_face's_outermost_heavy_atom_ang": 2.0, "binding_energy_eV": {"r²SCAN": 104.26, "HSE06": 104.26, "PBEsol": 104.27}, "shifts": [{"from": "free SiMe3Cl's Si bonded to 3 C and Cl", "eV": {"r²SCAN": -2.65, "HSE06": -2.69, "PBEsol": -2.63}, "initial-state_part_in_r²SCAN_eV": -1.69, "final-state_part_in_r²SCAN_eV": -0.96}], "in_r²SCAN": {"bader_charge_without_and_with_the_hole_e": [2.92, 2.25], "species'_gain_of_bader_electrons_with_the_hole": 0.27, "correction_for_the_hole's_images_already_included_eV": 2.15}}, {"line": "Cl 2p3/2", "atom": "Cl2", "which_is": "Cl, bonded to 2 In of the surface", "atoms_like_it_with_itself": 1, "bond_lengths_ang": {"surface In": [2.63, 2.83]}, "height_over_the_clean_face's_outermost_heavy_atom_ang": 0.5, "binding_energy_eV": {"r²SCAN": 202.36, "HSE06": 202.32, "PBEsol": 202.4}, "shifts": [{"from": "free SiMe3Cl's Cl bonded to Si", "eV": {"r²SCAN": -2.96, "HSE06": -2.98, "PBEsol": -2.92}, "initial-state_part_in_r²SCAN_eV": -1.09, "final-state_part_in_r²SCAN_eV": -1.87}], "in_r²SCAN": {"bader_charge_without_and_with_the_hole_e": [-0.69, 0.01], "species'_gain_of_bader_electrons_with_the_hole": 0.27, "correction_for_the_hole's_images_already_included_eV": 1.89}}, {"line": "C 1s", "atom": "C3", "which_is": "C in C3H9Si, bonded to 3 H and Si", "atoms_like_it_with_itself": 3, "bond_lengths_ang": {"H": [1.09, 1.09, 1.09], "Si": [1.87]}, "height_over_the_clean_face's_outermost_heavy_atom_ang": 2.4, "binding_energy_eV": {"r²SCAN": 287.88, "HSE06": 287.89, "PBEsol": 287.94}, "shifts": [{"from": "free SiMe3Cl's C bonded to 3 H and Si", "eV": {"r²SCAN": -2.27, "HSE06": -2.28, "PBEsol": -2.26}, "initial-state_part_in_r²SCAN_eV": -1.27, "final-state_part_in_r²SCAN_eV": -1.0}], "in_r²SCAN": {"bader_charge_without_and_with_the_hole_e": [-0.75, -1.39], "species'_gain_of_bader_electrons_with_the_hole": 0.11, "range_of_the_like_atoms'_initial-state_shifts_from_this_one_eV": [-0.09, 0.13], "correction_for_the_hole's_images_already_included_eV": 2.19}}, {"line": "In 3d5/2", "atom": "In4", "which_is": "surface In bonded to 5 O, and to Cl of the species", "atoms_like_it_with_itself": 2, "bond_lengths_ang": {"O": [2.08, 2.08, 2.25, 2.25, 2.26], "species Cl": [2.83]}, "height_over_the_clean_face's_outermost_heavy_atom_ang": -1.7, "binding_energy_eV": {"r²SCAN": 448.67, "HSE06": 448.68, "PBEsol": 448.57}, "shifts": [{"from": "the substrate's own line", "eV": {"r²SCAN": 0.42, "HSE06": 0.42, "PBEsol": 0.39}, "initial-state_part_in_r²SCAN_eV": 0.39, "final-state_part_in_r²SCAN_eV": 0.03}], "in_r²SCAN": {"bader_charge_without_and_with_the_hole_e": [1.89, 2.3], "range_of_the_like_atoms'_initial-state_shifts_from_this_one_eV": [0.0, 0.13], "correction_for_the_hole's_images_already_included_eV": 1.74}}, {"line": "O 1s", "atom": "O5", "which_is": "surface O bonded to In, and to Si of the species", "atoms_like_it_with_itself": 1, "bond_lengths_ang": {"In": [2.07], "species Si": [1.64]}, "hydrogen_bonds": ["accepted from O, 1.51 Å from the H"], "height_over_the_clean_face's_outermost_heavy_atom_ang": 0.6, "binding_energy_eV": {"r²SCAN": 534.11, "HSE06": 534.03, "PBEsol": 534.26}, "shifts": [{"from": "the substrate's own line", "eV": {"r²SCAN": 0.24, "HSE06": 0.2, "PBEsol": 0.21}, "initial-state_part_in_r²SCAN_eV": -0.65, "final-state_part_in_r²SCAN_eV": 0.89}], "in_r²SCAN": {"bader_charge_without_and_with_the_hole_e": [-1.47, -0.87], "correction_for_the_hole's_images_already_included_eV": 1.98}}, {"line": "O 1s", "atom": "O6", "which_is": "surface O bonded to H and 2 In", "atoms_like_it_with_itself": 1, "bond_lengths_ang": {"H": [1.01], "In": [2.12, 2.12]}, "hydrogen_bonds": ["donated to O, 1.51 Å from the H"], "height_over_the_clean_face's_outermost_heavy_atom_ang": -0.6, "binding_energy_eV": {"r²SCAN": 534.93, "HSE06": 534.88, "PBEsol": 534.98}, "shifts": [{"from": "the substrate's own line", "eV": {"r²SCAN": 1.06, "HSE06": 1.05, "PBEsol": 0.93}, "initial-state_part_in_r²SCAN_eV": 0.32, "final-state_part_in_r²SCAN_eV": 0.74}], "in_r²SCAN": {"bader_charge_without_and_with_the_hole_e": [-1.32, -0.81], "correction_for_the_hole's_images_already_included_eV": 1.82}}, {"line": "In 3d5/2", "atom": "In7", "which_is": "surface In bonded to 5 O", "atoms_like_it_with_itself": 1, "bond_lengths_ang": {"O": [2.07, 2.13, 2.13, 2.15, 2.22]}, "height_over_the_clean_face's_outermost_heavy_atom_ang": -1.3, "binding_energy_eV": {"r²SCAN": 448.5, "HSE06": 448.53, "PBEsol": 448.43}, "shifts": [{"from": "the substrate's own line", "eV": {"r²SCAN": 0.26, "HSE06": 0.27, "PBEsol": 0.25}, "initial-state_part_in_r²SCAN_eV": 0.18, "final-state_part_in_r²SCAN_eV": 0.08}], "in_r²SCAN": {"bader_charge_without_and_with_the_hole_e": [1.93, 2.35], "correction_for_the_hole's_images_already_included_eV": 1.79}}], "agreement_of_the_functionals": {"shifts_whose_sign_they_agree_on": 7, "shifts_whose_sign_they_disagree_on": 0, "their_mean_span": "0.05 eV, or 4% of the shifts' mean size"}, "clean_face's_top_atoms'_binding_energies_in_r²SCAN_eV": ["O bonded to H and 2 In, 0.0 Å deep: 535.39", "In bonded to 6 O, 1.2 Å deep: 448.66", "O bonded to H and 3 In, 0.3 Å deep: 536.43", "O bonded to 3 In, 0.8 Å deep: 533.67", "In bonded to 5 O, 1.3 Å deep: 448.44", "O bonded to 4 In, 2.2 Å deep: 533.57", "O bonded to 4 In, 1.9 Å deep: 534.00", "In bonded to 5 O, 1.7 Å deep: 448.78"], "structure": {"about": "In Å, with z along the outward normal. The atoms with lines are numbered, and the rest of the species and the slab's nearest atoms follow.", "cell_ang": [[14.324, 0.0, 0.0], [-7.162, 12.405, 0.0], [0.0, 0.0, 25.0]], "atoms": ["Si1 0.00 0.00 0.00", "Cl2 -2.75 -1.97 -1.52", "C3 1.58 0.92 0.40", "In4 -4.14 -0.73 -3.64", "O5 0.20 -0.83 -1.40", "O6 2.18 -1.79 -2.56", "In7 -0.51 -0.44 -3.31", "C -0.36 -1.23 1.36", "H -0.40 -0.75 2.34", "H -1.31 -1.74 1.18", "H 0.43 -2.00 1.40", "C -1.41 1.24 -0.09", "H -1.70 1.56 0.91", "H -1.11 2.12 -0.66", "H -2.29 0.80 -0.56", "H 1.88 1.54 -0.44", "H 1.47 1.54 1.29", "H 2.40 0.22 0.59", "H 1.50 -1.38 -1.92", "O -2.40 0.39 -3.84", "O -5.85 -1.70 -2.96", "In 3.63 -0.40 -3.25", "In 1.41 -3.66 -3.17", "O -0.07 1.62 -2.96", "O -0.48 -2.49 -3.94", "O -0.10 -0.26 -5.48", "O -4.13 -0.45 -5.87", "O -5.68 0.89 -3.86", "O -3.55 -2.81 -4.29", "O 3.08 1.57 -2.69", "In -2.00 -3.82 -3.23", "H -3.96 -4.71 -1.38", "H -1.92 4.96 -1.13", "O 3.23 -4.67 -2.77", "O 3.12 -0.67 -5.27", "O 5.25 -1.68 -2.82", "In -1.75 2.56 -3.71", "O -3.86 -4.83 -2.33", "H 1.69 4.58 -1.36", "In -5.53 -3.68 -3.59", "O -1.88 4.98 -2.09", "O 1.68 -3.64 -5.25"]}, "run_times": ["the ground state of a slab in VASP, in PBEsol and then r²SCAN and then HSE06, with its answer to a field (152 atoms): 5,673 s on 16 vCPUs (Intel Xeon).", "a core hole of a slab in VASP, in PBEsol and then r²SCAN and then HSE06, 7 runs (152 atoms): 2,726 to 3,701 s each on 16 vCPUs (AMD EPYC, Intel Xeon)."]}